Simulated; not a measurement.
{"formula": "Ni7Ga3", "space_group": "C2/m", "property": "Bader charges", "method": {"name": "r²SCAN, with Bader's analysis of the density", "program": "our DFT code", "known_error": "In our tests on over 100 crystals, our DFT code's and VASP's mean charges of an element differed by 0.01 e in the median, and by about 0.3 e at most, in perchlorates, where our DFT code's match a calculation with all the electrons."}, "notes": ["Sites are numbered by element in the order of the structure's list, and are given only where an element's atoms differ by 0.05 e or more.", "A Bader charge is not an oxidation state: in a salt it's usually smaller, and in an alloy it also counts how the atoms share the space.", "Our own script averages the atoms' charges, and gives any maximum of the density on a bond between two like atoms of a non-metal or metalloid to those atoms.", "Electrons between the atoms, as in an electride, count as an atom's unless the density has a maximum there."], "caution": "The crystal's structure or ground state is in some doubt; see the notes after the results.", "structure": {"cell": {"a": 12.827, "b": 3.633, "c": 5.005, "beta": 105.5}, "sites": [["Ni", "2a", 0, 0, 0], ["Ni", "4i", 0.2023, 0, 0.615], ["Ni", "4i", 0.3952, 0, 0.1805], ["Ni", "4i", 0.4029, 0, 0.6841], ["Ga", "2c", 0, 0, 0.5], ["Ga", "4i", 0.194, 0, 0.1246]], "relaxed_in": "r²SCAN", "starting_structure": "a calculated one, made by putting other elements into a structure from the Materials Project or the Crystallography Open Database and relaxing it with the learned potential PET-OMat"}, "values": {"mean_charges_e": {"Ni": -0.17, "Ga": 0.4}, "charges_of_unlike_sites_e": {"Ni1": -0.17, "Ni2": -0.2, "Ni3": -0.19, "Ni4": -0.13}, "mean_basin_volumes_Å3": {"Ni": 11.3, "Ga": 11.2}}, "ground_state": {"method": "r²SCAN", "program": "our DFT code", "energy_above_hull_meV_per_atom": 12, "magnetic_order": "antiferromagnetic", "kind_of_order_is_decided_in_this_method": false}, "notes_on_the_results": {"notes": ["The remaining notes are on the crystal's structure and ground state.", "Learned potentials relaxed some other structures of this formula and put them higher, and DFT didn't calculate them, so one may still be lower.", "The magnetic order is undecided, since the lowest states are too close to rank with confidence. Only some starts reach its moments, and DFT often gives such a metal moments that the real one lacks, so this one's may not be real."]}, "run_times": {"this_property": ["Our DFT code, r²SCAN single point with Bader charges (20 atoms, 480 k-points, spin-polarised): 2.3 min on 16 vCPUs (AMD EPYC)."]}}